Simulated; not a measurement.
{"formula": "Sr3Pd4As4", "space_group": "Pmmm", "property": "orbital make-up of the electronic states", "method": {"name": "r²SCAN, with Löwdin's projections of the states", "program": "our DFT code", "known_error": "In our tests on 61 crystals, our DFT code and VASP agreed within 0.05 eV on a centre and 1 point on a share nine times in ten, but another choice of orbitals often changes a share by 10 to 60% of itself, and typically moves a centre by 0.1 eV, or by 0.3 for an early metal's d and 0.7 for a metal's p."}, "notes": ["Our DFT code projects the states on free atoms' orbitals, made orthogonal by Löwdin's method, and our own script averages over energy, so counts and shares are approximate.", "A shell's centre is the mean energy of the middle 80% of its filled states, over all its element's atoms, and its marks are the means around their 10% and 90% points. Its count includes its share of the bonds, so a formally empty shell has one too.", "Energies are from the Fermi level, and states are counted down to −12 eV, or −17 for As 4s and As 4p. A shell may have gaps between its marks, so its centre is a mean and needn't be a level. Weight in a distant band can pull a mark far out, and the centre too.", "Densities of states are of both spins, and are converged to about 5%, except beside narrow peaks and in dips. Those at the Fermi level are averaged over about 0.1 eV, so beside a steep edge they take in its tail.", "The rest of the states lies in shells that aren't named, such as most elements' outer s, or in no orbital, as between the atoms. Most metals' empty p shells aren't projected on, so their neighbours' counts and shares take in part of that weight.", "The empty d shell of Sr is projected on for the shares, and not for the counts.", "The d shell of Sr is wide enough to take in part of the neighbours' states, so its weight at the Fermi level can be too high."], "values": {"filled_shells": {"Pd 4d": {"electrons_per_atom": 9.4, "centre_eV": -3.01, "lower_mark_eV": -4.6, "upper_mark_eV": -1.5}, "As 4s": {"electrons_per_atom": 1.7, "centre_eV": -11.27, "lower_mark_eV": -12.4, "upper_mark_eV": -6.4}, "As 4p": {"electrons_per_atom": 4.0, "centre_eV": -3.21, "lower_mark_eV": -5.5, "upper_mark_eV": -0.6}}, "states_at_the_fermi_level_per_eV_per_atom": 0.31, "mean_states_per_eV_per_atom_in_ranges_from_the_fermi_level": {"−1.5 to 0 eV": 0.54, "−0.3 to 0 eV": 0.34, "0 to 0.3 eV": 0.27, "0 to 1.5 eV": 0.27}, "shares_at_the_fermi_level_percent": {"As 4p": 46, "Pd 4d": 26, "Sr 4d": 18, "As 4s": 3, "the rest": 6}, "states_at_the_fermi_level_per_eV_per_atom_of_its_element": {"Sr 4d": 0.21, "Pd 4d": 0.22, "As 4s": 0.022, "As 4p": 0.39}}, "structure": {"cell": {"a": 4.318, "b": 4.348, "c": 12.697}, "sites": [["Sr", "1a", 0, 0, 0], ["Sr", "2r", 0, 0.5, 0.2988], ["Pd", "1c", 0, 0, 0.5], ["Pd", "1h", 0.5, 0.5, 0.5], ["Pd", "2s", 0.5, 0, 0.1903], ["As", "2s", 0.5, 0, 0.3859], ["As", "2t", 0.5, 0.5, 0.1008]], "relaxed_in": "r²SCAN", "starting_structure": "a calculated one from the Open Quantum Materials Database"}, "ground_state": {"method": "r²SCAN", "program": "our DFT code", "energy_above_hull_meV_per_atom": 0, "magnetic_order": "none"}, "notes_on_the_results": {"notes": ["Within 1.5 eV of the Fermi level the density of states, per eV and atom and averaged over about 0.1 eV, is highest (0.68) at −1.40 eV. Within 1.5 eV of the Fermi level it is lowest (0.18) at +0.45 eV."]}, "run_times": {"this_property": ["Our DFT code, r²SCAN single point with density of states, 2 runs (11 atoms, 192 k-points, 1,350-point k-mesh for the density of states): 31 to 35 s each on 16 vCPUs (AMD EPYC).", "Of these, the runs added for the analysis of the shells (methods run: r²SCAN) used 9.3 vCPU-minutes.", "Of these, the runs added for the analysis of the Fermi level (methods run: r²SCAN) used 8.3 vCPU-minutes.", "A calculation may also rest on runs that weren't added for it."]}}